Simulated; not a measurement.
{"material": "AlN with Gd on 33.3% of the cation sites, stress-free", "series": ["AlN with 16 X on cation sites, in a cell of 48 formula units, stress-free: the element X changes", "AlN with n Gd on cation sites, in a cell of 48 formula units, stress-free: the number n changes"], "method": "Plane-wave PAW DFT in our DFT code, with static nuclei, in a neutral periodic cell of 48 formula units, Al32Gd16N48. Structures were searched with the learned potential PET-MAD, which also proposed the steps, and relaxed on r²SCAN+rVV10's forces at the k-point (¼, ¼, ¼). Values in r²SCAN, PBEsol and LDA are each relaxed again in that functional, on its own lattice, and HSE06's are single points on the r²SCAN+rVV10 structures. Energies, gaps and charges are taken on four k-points that include Γ, after a search for lower electronic states, which also tries spin in the main method, and in the others if the gap is narrow. A gap is between the last filled and the first empty level there, a defect's included. The smooth cutoff is centred at 570 eV, or 510 eV in HSE06. The cell's size and c/a are free, and it keeps its hexagonal shape. The cations are in one fixed quasi-random arrangement. The 4f shell of Gd is held in the core. Coordinations are Hoppe's effective ones, with their weighted bond lengths. The dopants' and vacancies' sites aren't searched again in the reversed state, so it can differ in energy. Uniform reversal is a climbing elastic band on which the columns of atoms along c are held in step. The atoms are otherwise free. A barrier is its top over the starting state. That top wasn't tested for a second unstable direction, so a lower way may lie beside it. The polarisation is half the charge that a reversal moves along c, by Berry phases. Those phases, and the images' and the reversed state's energies, are at (¼, ¼, ¼). The steepest slope is the field along c at which the band's own path would run downhill throughout. Nothing is relaxed in a field, so it only estimates the intrinsic coercive field. Real films switch by nuclei and moving walls, at lower fields. The free path holds no atoms, and its barrier depends on the cell's size. It was searched with PET-MAD, on which its way between the saddles rests. The other methods have only the saddle that is highest in the main one.", "known_errors": ["The checks against measurements give mean differences, for r²SCAN+rVV10 unless another method is named. Our marks were set beforehand. A value's is in brackets, and changes between compositions or stresses have to be within 50% of their size, with 80% going the right way.", "The polarisation, against the remanent one of AlScN, AlBN, AlYN, AlGdN, GaScN and ZnMgO films: 7% off on 15 values (mark 10%); the changes are 37% off; 6 of 6 go the right way. This met our marks.", "The steepest slope of a uniform reversal's energy against its polarisation, in stress-free cells, against alloy films' coercive fields: 4.0 times as large on 9 values (mark 50%). This missed our marks. In clamped AlScN it's 6 times. Films switch by nuclei and moving walls.", "That slope's relative changes, against those of coercive fields: the changes are 39% off; 12 of 14 go the right way. This met our marks.", "Barriers have no measured values. Other dopants weren't checked, nor the effects of vacancies.", "VASP's r²SCAN+rVV10 differs by 1% on 6 barriers (of 228 meV per formula unit on average).", "In undoped crystals, on 24 barriers (of 409 meV per formula unit on average), the differences from the RPA are 3% for r²SCAN+rVV10, 4% for r²SCAN, 8% for PBEsol, 4% for LDA and 2% for HSE06.", "The free path is searched twice, the second time harder, and the lower sound one is kept. ", "Our DFT code warns that the Berry phases' mesh is coarse, but 2×2×4 k-points changed 7 polarisations by 0.2% at most.", "Another quasi-random arrangement of the dopants changed 12 uniform barriers by 4% on average, and 19 meV per formula unit at most."], "starting_state": {"r²SCAN+rVV10": {"a_A": 3.35, "c_A": 5.236, "c_over_a": 1.563, "mean_u": 0.3894, "least_and_most_buckling_of_a_column_A": [0.26, 0.78], "volume_per_cation_site_A3": 25.44, "by_element": {"Al": {"coordination": 3.9, "bond_A": 1.924, "bader_charge_e": 2.48}, "Gd": {"coordination": 4.0, "bond_A": 2.258, "bader_charge_e": 1.85}, "N": {"coordination": 3.3, "bond_A": 1.966, "bader_charge_e": -2.27}}}, "gap_eV": {"r²SCAN+rVV10": 2.95, "HSE06": 3.68}}, "uniform_reversal": {"by the layered hexagonal structure": {"motion": "Each buckled layer flattens, and buckles the other way.", "barrier_meV_per_formula_unit": {"r²SCAN+rVV10": 250.1, "r²SCAN": 254.2, "PBEsol": 208.9, "LDA": 212.5, "HSE06": 243.1}, "polarisation_uC_per_cm2": {"r²SCAN+rVV10": 108.2, "r²SCAN": 108.0, "PBEsol": 107.0, "LDA": 108.6}, "steepest_slope_as_a_field_there_and_back_MV_per_cm": {"r²SCAN+rVV10": [26.2, 28.7], "r²SCAN": [26.8, 29.4], "PBEsol": [22.6, 24.5], "LDA": [23.4, 25.6]}, "reversed_state's_energy_meV_per_formula_unit": {"r²SCAN+rVV10": 2.4, "r²SCAN": 2.5, "PBEsol": 2.2, "LDA": 2.2}, "r²SCAN+rVV10": {"anions'_mean_travel_against_the_cations_A": 1.154, "effective_charge_of_an_anion_over_that_travel_e": -2.98, "images": {"charge_switched_uC_per_cm2": [0.0, 5.4, 13.5, 27.3, 49.1, 78.5, 111.9, 142.6, 170.0, 190.3, 203.2, 211.1, 216.4], "energy_meV_per_formula_unit": [0.0, 10.6, 43.4, 98.0, 166.0, 225.8, 249.7, 228.3, 171.1, 103.7, 48.1, 13.0, 2.4], "largest_force_left_eV_per_A": 0.03}}, "top": {"r²SCAN+rVV10": {"a_A": 3.526, "c_A": 4.669, "c_over_a": 1.324, "mean_u": 0.5034, "least_and_most_buckling_of_a_column_A": [-0.04, 0.04], "volume_per_cation_site_A3": 25.13, "by_element": {"Al": {"coordination": 3.9, "bond_A": 1.95, "bader_charge_e": 2.48}, "Gd": {"coordination": 4.6, "bond_A": 2.282, "bader_charge_e": 1.86}, "N": {"coordination": 3.4, "bond_A": 2.001, "bader_charge_e": -2.28}}}, "gap_eV": {"r²SCAN+rVV10": 1.62, "HSE06": 2.3}}}}, "lowest_free_path_found": {"search": "PET-MAD relaxed 10 paths, towards 1 reversed state. The one that was kept, by its r²SCAN+rVV10 top, began as the route by the layered hexagonal structure, taken by single columns. It has 14 high summits in PET-MAD, of which r²SCAN+rVV10 refined 4.", "barrier_meV_per_formula_unit": {"r²SCAN+rVV10": 25.6, "r²SCAN": 21.4, "PBEsol": 26.8, "LDA": 29.6, "HSE06": 18.3}, "PET-MAD": {"deepest_well_on_the_way_under_both_polar_states_meV_per_formula_unit": 11}, "r²SCAN+rVV10": {"barrier_eV_per_cell": 1.23, "barrier_over_the_lowest_uniform_one": 0.1, "columns_at_the_top": {"under a fifth of the way": 18, "on their way": 1, "over four fifths of the way": 5}}, "top": {"r²SCAN+rVV10": {"a_A": 3.353, "c_A": 5.313, "c_over_a": 1.585, "mean_u": 0.4362, "least_and_most_buckling_of_a_column_A": [-0.75, 0.82], "volume_per_cation_site_A3": 25.87, "by_element": {"Al": {"coordination": 3.9, "bond_A": 1.913, "bader_charge_e": 2.48}, "Gd": {"coordination": 4.1, "bond_A": 2.27, "bader_charge_e": 1.87}, "N": {"coordination": 3.2, "bond_A": 1.956, "bader_charge_e": -2.28}}}, "gap_eV": {"r²SCAN+rVV10": 2.89, "HSE06": 3.57}}}, "changes": {"from": "AlN, stress-free", "the barrier to uniform reversal by the layered hexagonal structure, in meV per formula unit": {"r²SCAN+rVV10": 23.9, "r²SCAN": 19.4, "PBEsol": 14.4, "LDA": 18.4, "HSE06": 19.5, "methods_agree_on_the_sign": "yes"}, "the barrier on the lowest free path found, in meV per formula unit": {"r²SCAN+rVV10": -69.4, "r²SCAN": -70.0, "PBEsol": -65.7, "LDA": -66.4, "HSE06": -73.7, "methods_agree_on_the_sign": "yes"}, "the polarisation that reverses by the layered hexagonal structure, in μC/cm²": {"r²SCAN+rVV10": -26.8, "r²SCAN": -26.7, "PBEsol": -26.8, "LDA": -27.4, "methods_agree_on_the_sign": "yes"}}, "r²SCAN+rVV10_structure_at_the_top_by_the_layered_hexagonal_structure": {"cell_A": [[10.578, 0.0, 0.0], [0.0, 12.214, 0.0], [0.0, 0.0, 9.337]], "fractional_positions": {"Al": "0.9971 0.0284 0.9818; 0.1580 0.2489 0.9686; 0.9939 0.1616 0.2518; 0.9922 0.0090 0.4637; 0.1548 0.2487 0.4737; 0.9917 0.1695 0.6927; 0.1516 0.4094 0.7080; 0.9883 0.6764 0.2279; 0.1155 0.9181 0.2261; 0.9870 0.4999 0.4818; 0.9835 0.6723 0.7080; 0.1495 0.9276 0.7178; 0.3338 0.1715 0.2303; 0.5071 0.4086 0.2365; 0.5089 0.2459 0.4652; 0.3399 0.4890 0.9704; 0.5101 0.7329 0.9388; 0.5222 0.9250 0.2254; 0.5159 0.7494 0.4995; 0.5169 0.9026 0.7187; 0.8393 0.2499 0.9624; 0.6769 0.1567 0.2573; 0.6731 0.9938 0.4863; 0.8337 0.2468 0.4787; 0.6784 0.1612 0.6925; 0.8341 0.4118 0.7029; 0.6644 0.4973 0.9633; 0.8332 0.9242 0.2514; 0.6758 0.4978 0.4790; 0.8301 0.7530 0.4836; 0.6796 0.6631 0.7076; 0.8437 0.9253 0.6949", "Gd": "0.1587 0.4075 0.2229; 0.9951 0.4948 0.9534; 0.1589 0.7643 0.9704; 0.1527 0.7557 0.4688; 0.3359 0.9939 0.9862; 0.5118 0.2487 0.9918; 0.3416 0.9970 0.4606; 0.3248 0.1681 0.7192; 0.5146 0.4110 0.7200; 0.3430 0.6722 0.2162; 0.3356 0.4867 0.4708; 0.3254 0.6666 0.7230; 0.6773 0.0036 0.9647; 0.8268 0.4074 0.2280; 0.8240 0.7657 0.9608; 0.6691 0.6707 0.2297", "N": "0.9759 0.0105 0.2432; 0.1591 0.2226 0.2427; 0.9949 0.1662 0.4767; 0.1371 0.4078 0.4764; 0.0009 0.0104 0.7067; 0.1373 0.2560 0.7059; 0.9979 0.1823 0.9722; 0.1826 0.4033 0.9625; 0.9913 0.5268 0.2341; 0.1379 0.7589 0.2210; 0.9731 0.6569 0.4953; 0.1440 0.9351 0.4311; 0.9951 0.4975 0.7074; 0.1329 0.7736 0.7187; 0.9913 0.6698 0.9483; 0.1383 0.9439 0.0175; 0.3877 0.0213 0.2245; 0.5099 0.2470 0.2434; 0.3330 0.1907 0.4668; 0.5266 0.4030 0.4704; 0.3186 0.9766 0.7222; 0.5246 0.2301 0.7134; 0.3116 0.1772 0.9860; 0.5061 0.4301 0.9780; 0.3509 0.4818 0.2193; 0.5060 0.7788 0.2271; 0.3549 0.6758 0.4743; 0.5283 0.9040 0.5081; 0.3120 0.4814 0.7246; 0.5233 0.7409 0.7156; 0.3518 0.6515 0.9679; 0.5104 0.8843 0.9412; 0.6757 0.9976 0.2465; 0.8344 0.2268 0.2506; 0.6681 0.1577 0.4721; 0.8331 0.4121 0.4815; 0.6829 0.0028 0.7075; 0.8321 0.2476 0.6940; 0.6966 0.1759 0.9810; 0.8087 0.4029 0.9535; 0.6496 0.4914 0.2405; 0.8503 0.7708 0.2430; 0.6726 0.6655 0.4830; 0.8380 0.9190 0.4825; 0.6941 0.5091 0.7041; 0.8283 0.7607 0.7058; 0.6561 0.6485 0.9568; 0.8629 0.9397 0.9689"}}, "run_times": ["one route's r²SCAN+rVV10 relaxations and elastic bands in our DFT code, with starts and steps from PET-MAD (96 atoms): 1,326 s on 4 vCPUs (AMD EPYC).", "a search for paths with PET-MAD, and its r²SCAN+rVV10 saddles in our DFT code (96 atoms): 2,659 s on 8 vCPUs (AMD EPYC).", "a search for paths with PET-MAD, and its r²SCAN+rVV10 saddles in our DFT code (96 atoms): 4,036 s on 16 vCPUs (AMD EPYC).", "r²SCAN+rVV10 single points in our DFT code, with a search for lower electronic states and Bader charges (96 atoms): 494 s on 8 vCPUs (AMD EPYC).", "the phases, bands and saddle relaxed again in r²SCAN, in our DFT code, with steps from PET-MAD (96 atoms): 702 s on 4 vCPUs (AMD EPYC).", "r²SCAN single points in our DFT code, with a search for lower electronic states (96 atoms): 194 s on 8 vCPUs (AMD EPYC).", "the phases, bands and saddle relaxed again in PBEsol, in our DFT code, with steps from PET-MAD (96 atoms): 535 s on 4 vCPUs (AMD EPYC).", "PBEsol single points in our DFT code, with a search for lower electronic states (96 atoms): 121 s on 8 vCPUs (AMD EPYC).", "the phases, bands and saddle relaxed again in LDA, in our DFT code, with steps from PET-MAD (96 atoms): 718 s on 4 vCPUs (AMD EPYC).", "LDA single points in our DFT code, with a search for lower electronic states (96 atoms): 108 s on 8 vCPUs (AMD EPYC).", "HSE06 single points in our DFT code, with a search for lower electronic states (96 atoms): 38 s on one H200.", "r²SCAN+rVV10 single points in our DFT code, with a search for lower electronic states and Berry phases (96 atoms): 259 s on 8 vCPUs (AMD EPYC).", "r²SCAN single points in our DFT code, with a search for lower electronic states and Berry phases (96 atoms): 287 s on 8 vCPUs (AMD EPYC).", "PBEsol single points in our DFT code, with a search for lower electronic states and Berry phases (96 atoms): 201 s on 8 vCPUs (AMD EPYC).", "LDA single points in our DFT code, with a search for lower electronic states and Berry phases (96 atoms): 165 s on 8 vCPUs (AMD EPYC)."]}